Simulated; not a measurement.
{"formula": "Hf8C5N3", "space_group": "R-3m", "property": "optical response and colour of a metal", "method": {"name": "r²SCAN", "program": "dft", "known_error": "In our tests on 21 metals, its reflectance near 633 nm missed the measured one by 4 percentage points in the median, but by 19 to 28 in copper, TiN and AuAl₂, and in an earlier test by 38 in VN."}, "notes": ["The spectrum is that of independent particles, without local fields or spin–orbit coupling. The free electrons' damping isn't calculated, but taken as 0.1 eV. The transitions between bands are smeared by 0.1 eV, and their lifetimes, which would smooth peaks and dips, are left out.", "A reflectance is a flat surface's at normal incidence, and the colour is that of its mirror reflection in daylight. They and ε are means over polarisations. The film is free-standing and has that mean ε, and the sunlight is AM1.5G. The sphere is far smaller than the wavelength, and a value for a range is a mean over photon energy. The dip is the lowest clear local minimum from 390 to 750 nm, and its place is only rough.", "The lowest plasmon is taken as the first energy at which ε₁ rises through zero with an ε₂ under 2, or under 5 if that zero is sharp. The strongest peak of energy loss can lie far higher. Over 8 eV ε₁ often grazes zero, so the plasmon can be many eV wide, and another zero could have counted. Its energy hasn't been tested against measurement."], "values": {"unscreened_plasma_energy_of_free_electrons_eV": 6.05, "least_unscreened_plasma_energy_over_polarisations_eV": 5.97, "polarisation_of_plasmon_and_onset": "none, as they are those of the mean ε", "lowest_plasmon_eV": 22.14, "interband_onset_eV": null, "reflectance_percent": {"450 nm": 27, "550 nm": 21, "633 nm": 27, "650 nm": 29}, "permittivity_at_633_nm": {"ε1": 0.59, "ε2": 4.4}, "dip_in_reflectance": {"wavelength_nm": 550, "reflectance_percent": 21}, "interband_ε2": {"0.5 eV": 9.9, "0.75 eV": 3.2, "1 eV": 2.0, "1.25 eV": 3.4, "1.5 eV": 3.4, "2 eV": 4.0, "3 eV": 7.1, "5 eV": 7.2}, "colour_CIELAB": {"L*": 55, "a*": 8, "b*": -6, "C*": 10}, "sunlight_absorbed_by_an_opaque_piece_percent": 46, "daylight_through_a_10_nm_film_percent": 63, "width_of_hyperbolic_range_eV": 0.0, "absorption_of_a_small_sphere_in_water_um2_per_um3": {"400 to 700 nm": 18, "700 to 1350 nm": 16}, "mean_interband_ε2_from_800_to_2500_nm": 3.5}, "structure": {"cell": {"a": 6.505, "c": 15.935}, "sites": [["Hf", "6c", 0, 0, 0.2484], ["Hf", "18h", 0.166, 0.834, 0.084], ["C", "3a", 0, 0, 0], ["C", "3b", 0, 0, 0.5], ["C", "9d", 0.5, 0, 0.5], ["N", "9e", 0.5, 0, 0]], "relaxed_in": "r²SCAN", "starting_structure": "a guess, made by putting other elements into another crystal's structure, and relaxing or resizing it with learned potentials"}, "ground_state": {"method": "r²SCAN", "program": "dft", "energy_above_hull_meV_per_atom": 5, "magnetic_order": "none"}, "notes_on_the_results": {"notes": ["The free electrons' plasma energy is 6.05 eV (6.1 across c and 6.0 along c). The mean ε₁ first rises through zero at 1.90 eV, but with an ε₂ of 4.3 that is too damped to count as a plasmon. With such a loss a zero counts only if its width is under a fifth of its energy, and this one's width is 0.78 eV. The lowest zero that is sharp, or has little loss, is the plasmon at 22.14 eV.", "Up to 8 eV, the mean ε₂ of the transitions between bands has local peaks of 8.2 at 3.4 eV and 9.5 at 5.9 eV. It is already over 1 at 0.3 eV, the lowest energy that is looked at, so no onset is given. A clear window, in which it stays under 1 just above the plasmon, is looked for only where the plasmon lies under 5 eV.", "Between 0.5 and 5 eV, a small sphere of it in water absorbs with its most prominent peak at 1.69 eV, where its cross-section for each volume is 42 μm² per μm³ and ε is −3.2 + 4.2i for the polarisation that absorbs most. The sphere's plasmon needs ε₁ near −3.5 and a small ε₂."]}, "run_times": {"this_property": ["r²SCAN single point with independent-particle optics (16 atoms, 7×7×7 k-mesh, 103 empty bands): 41 min on 4 vCPUs (AMD EPYC)."]}}